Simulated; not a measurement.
{"formula": "RbLaS2", "space_group": "R-3m", "property": "relaxed structure and formation energy", "method": {"name": "r²SCAN+rVV10", "program": "dft", "known_error": "On compounds with a large volume per atom in our tests, it missed measured formation enthalpies by 0.06 eV per atom and volumes by 1.7% on average. Its competing phases and elements may have used one too. Put on one zero, their energies agreed within 0.13 meV per atom in nine of ten, but about one magnetic run in fifty ended in another state."}, "notes": ["A learned potential took the relaxation's first steps, and DFT finished it. No distortion of lower symmetry was looked for, except any that an order of spins or orbitals brings, so the crystal may be unstable against one.", "The hull is built from a list of measured and predicted phases of these elements, in the same method. Most of those were relaxed by a learned potential and then loosely by DFT, which in a few left the potential's cell as it was.", "The formation energy is relative to bcc Rb, double hcp La and orthorhombic S₈.", "The gap in r²SCAN+rVV10 is typically 20 to 30% too narrow, by our tests."], "values": {"formation_energy_eV_per_atom": -2.191, "energy_above_hull_meV_per_atom": 0, "cohesive_energy_eV_per_atom": 4.99, "band_gap_eV": 2.92, "gap_is_direct": false, "least_direct_gap_eV": 3.13, "density_g_per_cm3": 3.95, "volume_Å3_per_atom": 30.35, "magnetic_order": "none", "dimensions_of_bonding": 3, "is_polar": false, "nearest_neighbours_Å": {"La–S": 2.91, "Rb–S": 3.36}, "neighbours": {"Rb": "6 S at 3.36 Å [RbS₆ octahedron, angles 79 to 101°]", "La": "6 S at 2.91 Å [LaS₆ octahedron, angles 85 to 95°]", "S": "3 La at 2.91 Å and 3 Rb at 3.36 Å"}, "lowest_mixture_of_other_formulas": [{"formula": "La2S3", "space_group": "Pnma", "share_of_atoms": 0.625, "formation_energy_eV_per_atom": -2.538, "structure_is_from": "the Materials Project"}, {"formula": "Rb2S", "space_group": "Fm-3m", "share_of_atoms": 0.375, "formation_energy_eV_per_atom": -1.227, "structure_is_from": "the Materials Project"}], "energy_above_that_mixture_meV_per_atom": -144}, "measured": ["Measured at 293 K: a = 4.296 Å and c = 22.930 Å (European Journal of Solid State and Inorganic Chemistry 33, 213, 1996; COD 4030785). The relaxed volume is 0.6% smaller. In the measured cell, the relaxed fractional coordinates put every atom within 0.01 Å of its measured place.", "The measured optical gap is 3.84 eV, at room temperature, from photoluminescence excitation spectra, on an Eu-doped single crystal, taken here to be of the form with space group R-3m (Jarý et al., Materials, 2015).", "Measured on RbLaS2 (R-3m): band gap 3.84 eV (doped, band edge in photoluminescence excitation).", "Measured: volume 30.54 Å³/atom (293 K, diffraction)."], "structure": {"cell": {"a": 4.296, "c": 22.793}, "sites": [["Rb", "3a", 0, 0, 0], ["La", "3b", 0, 0, 0.5], ["S", "6c", 0, 0, 0.2337]], "relaxed_in": "r²SCAN+rVV10", "before_relaxation": {"source": "a measured one from the Crystallography Open Database", "space_group": "R-3m", "cell": {"a": 4.296, "c": 22.93}, "sites": [["Rb", "3a", 0, 0, 0], ["La", "3b", 0, 0, 0.5], ["S", "6c", 0, 0, 0.2337]]}}, "notes_on_the_results": {"notes": ["Through its 6 S, La shares edges with 6 La. That count leaves out Rb.", "Learned potentials relaxed some other structures of this formula and put them higher, and DFT didn't calculate them. The nearest is in space group I4_1/amd, and is estimated to lie about 135 meV per atom higher.", "The relaxed crystal is itself among the listed phases, one from the Materials Project, and the Materials Project or the COD lists a sample in its space group.", "No moments survive from a start with parallel spins.", "The band gap is indirect, from Γ to the zone-boundary point k = (0, 0.5, 1). The least direct gap lies at the zone-boundary point k = (0, 0.5, 1). Here k is in the reciprocal axes of the conventional cell."]}, "run_times": {"relaxation_and_ground_state": ["r²SCAN+rVV10 single point, 2 runs (4 atoms): 4 s (392 k-points) and 5 s (81 k-points, spin-polarised) on 4 vCPUs (AMD EPYC).", "r²SCAN+rVV10 relaxation (4 atoms, 81 k-points, 5 steps): 5 s on 4 vCPUs (AMD EPYC).", "r²SCAN+rVV10 single point with band energies, 2 runs (4 atoms, 81 k-points): 4 s (bands at 8 k-points) and 5 s (bands at 68 k-points) on 4 vCPUs (AMD EPYC).", "Together these used 92 vCPU-seconds."]}}